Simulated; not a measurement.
{"material": "amorphous SiO₂/largely crystalline HfO₂ with an oxide layer of 50% Gd and 50% Ho", "family": "dipole layers between amorphous silica and largely crystalline hafnia", "design": {"dopant": "Ho", "codopant": "Gd", "share": 50}, "added_cations_1e14_per_cm2": {"Gd": 3.63, "Ho": 3.63}, "method": "Learned potentials made this structure. NEP89 quenched the two films, and PET-MAD relaxed them, and then, with every mass set to 25 u, melted the middle of the stack at 5000 K, held it at 3200 K for 4.5 ps, cooled it to 1400 K in 9 ps and then to 100 K, and relaxed it. r²SCAN in VASP at 420 eV (PAW, Γ point, dipole correction) then relaxed it for up to 12 steps, towards 0.12 eV/Å. Atoms tagged 0 stayed where the potentials put them, and those tagged 2 moved as one body. A threshold shift is the vacuum step of a blank, which is the same stack with a layer of HfO₂, less this stack's. The learned potential is poor for open 4f shells, so it melted Y in place of Gd, and only the DFT relaxation tells the two apart. There Gd is trivalent, with its 4f electrons held in the core, so their levels are left out of the gap. The learned potential is poor for open 4f shells, so it melted Y in place of Ho, and only the DFT relaxation tells the two apart. There Ho is trivalent, with its 4f electrons held in the core, so their levels are left out of the gap. Our DFT code has no PAW file of Eu, Gd or Yb with 4f in the core, so VASP calculated these cells. The undoped ones are our DFT code's.", "check_against_measurements": "This method missed its check: for six elements, differences between mean shifts were 0.32 V off, where 0.25 was allowed and predicting no change gives 0.44. That supports a large change's direction, and not its size. The other quantities are unchecked. Measured with Gd alone, in other stacks: about −0.35 V from a cap of unknown dose, though +0.11 V without the gate's silicon overlayer (Caraveo-Frescas et al., Applied Physics Letters, 2012). No measured shift was compared for Ho.", "limits": "There is no silicon channel, gate metal or fixed charge, and the layer was put at the interface by hand. The potentials have no explicit long-range electrostatics. PET-MAD's energies favour large dipoles more than r²SCAN's do, so it probably exaggerates differences between layers. The slab's free faces can set its gap. The melt's height is fixed by an assumed volume for each oxide, which the added thickness mostly repeats.", "note": "This is one small glass. Its step scatters from glass to glass by 0.6 to 1.2 V, depending on the layer, so only the mean of many is a prediction. A state's shares are of its weight inside VASP's PAW spheres, and another division would give other shares.", "caution": "Some of these results are doubtful; see the notes after them.", "zero_of_the_shifts": "The blank only adds HfO₂ to HfO₂, which should shift nothing, yet its vacuum step lies 0.26 ± 0.05 V from that of the stack with no layer, for an unknown cause. So the zero of these shifts is unsure by about that much, and those from the blank were mostly more negative than the measured ones.", "threshold_shift_of_all_cells_V": {"mean": -0.358, "standard_error": 0.07, "cells": 127, "mean_from_the_stack_with_no_layer": -0.099}, "r2SCAN": {"vacuum_step_hafnia_less_silica_eV": -0.637, "slab_gap_eV": 4.45, "highest_filled_state_shares": {"O": 0.94, "Si": 0.0, "Hf": 0.05, "Ho": 0.01, "Gd": 0.0}, "lowest_empty_state_shares": {"O": 0.56, "Si": 0.37, "Hf": 0.01, "Ho": 0.03, "Gd": 0.03}, "threshold_shift_V": -0.417, "largest_force_left_eV_per_angstrom": 0.197, "dopants": {"Gd": {"effective_coordination_number": 4.88, "oxygen_bond_angstrom": 2.26, "share_of_its_oxygens_on_Si": 0.5, "share_of_its_oxygens_on_Hf": 0.5}, "Ho": {"effective_coordination_number": 5.64, "oxygen_bond_angstrom": 2.246, "share_of_its_oxygens_on_Si": 0.33, "share_of_its_oxygens_on_Hf": 0.71}}, "Si_O_Si_bridges": 39, "oxygens_on_one_Si": 17, "O_O_bonds": 0}, "structure_from_the_learned_potentials": {"cell_angstrom": [10.5, 10.5, 30.0], "elements": "O Si O O O Si Si Si Si O O Si O O Si O O Si O O O Si O O O O O Si Si Si O O O O O Si O Si O Si O O O Si Si O O O Si Si O O Si O Si O O O O O O Si O O Si O O O O O O Si Hf O O Hf O Hf O Hf O O Hf O Hf O O O O O Hf Hf Hf O O Hf O O O Hf O Hf O Hf O O O O Hf Hf Hf Hf O Hf O O O Hf O O O O O Hf O Hf O O O O Hf O O O O Hf O O O O O Hf O O O Ho Gd Gd O O O Ho O Gd Ho O O Gd O O O O O Ho", "tags": "00010110100001111010110111100011010001011100000110011110100001100101011122221121112222111111222122112222111122111222211221212211111221112122221111111111111111111111", "positions_angstrom": [[9.705, 2.914, 5.58], [5.353, 4.503, 6.991], [2.316, 9.972, 6.105], [3.355, 5.011, 12.56], [0.91, 6.389, 7.921], [0.294, 7.389, 11.25], [5.633, 8.452, 13.651], [0.956, 6.766, 6.321], [9.824, 6.228, 18.542], [6.154, 0.969, 8.186], [7.594, 1.298, 6.018], [10.492, 2.656, 8.73], [0.578, 3.699, 7.635], [7.742, 8.827, 10.186], [1.942, 4.972, 11.759], [4.408, 9.254, 18.725], [2.319, 10.186, 10.489], [9.18, 1.547, 6.357], [5.411, 9.946, 10.216], [6.654, 5.392, 6.612], [9.353, 6.906, 10.635], [5.11, 0.915, 14.134], [1.204, 1.643, 9.108], [4.71, 9.781, 14.154], [8.555, 9.518, 16.57], [4.834, 1.528, 12.668], [6.093, 3.809, 10.926], [7.882, 5.614, 7.617], [3.874, 9.891, 6.641], [2.011, 6.292, 9.106], [4.821, 7.15, 13.086], [6.649, 6.316, 10.34], [5.508, 2.968, 6.474], [2.566, 4.722, 17.138], [10.183, 0.298, 6.007], [0.75, 9.684, 6.57], [4.953, 0.424, 5.939], [7.917, 7.269, 9.905], [9.308, 1.839, 7.955], [4.528, 5.61, 13.591], [0.292, 1.1, 11.75], [2.177, 5.016, 10.112], [0.666, 5.363, 5.498], [6.073, 1.426, 6.621], [3.725, 6.947, 6.804], [9.153, 5.271, 6.772], [5.13, 4.514, 8.612], [1.434, 7.466, 10.1], [10.305, 2.681, 11.724], [10.303, 4.247, 6.314], [4.221, 5.457, 6.346], [10.006, 3.16, 10.176], [1.695, 0.108, 9.152], [7.508, 0.721, 11.277], [6.323, 4.789, 9.74], [3.804, 10.355, 8.206], [10.336, 10.422, 14.144], [2.442, 7.147, 5.868], [4.506, 8.368, 6.566], [0.769, 9.697, 8.204], [0.193, 8.203, 6.104], [6.809, 9.819, 11.05], [6.524, 9.071, 12.465], [7.91, 7.113, 8.268], [4.909, 0.551, 9.155], [8.266, 6.202, 19.014], [7.689, 4.542, 8.838], [4.135, 1.743, 9.86], [3.37, 6.848, 8.4], [2.148, 10.467, 13.113], [0.193, 8.822, 12.021], [0.577, 10.263, 12.726], [0.852, 6.525, 24.063], [0.843, 2.522, 22.495], [0.852, 5.048, 22.679], [4.35, 1.271, 24.076], [9.636, 0.991, 20.15], [3.485, 6.574, 16.82], [2.601, 5.374, 24.495], [0.672, 2.178, 20.494], [10.118, 7.799, 18.261], [6.075, 1.183, 20.783], [6.099, 3.934, 22.969], [6.102, 0.122, 24.502], [0.848, 1.267, 24.075], [7.848, 10.301, 22.681], [7.474, 8.832, 18.798], [2.574, 1.28, 20.344], [7.643, 0.858, 18.712], [0.865, 9.768, 18.961], [6.912, 4.078, 15.419], [2.779, 10.43, 18.878], [7.85, 6.523, 24.066], [4.346, 7.771, 22.488], [0.85, 10.303, 22.674], [9.61, 3.188, 17.462], [2.598, 2.564, 24.45], [7.845, 2.524, 22.49], [4.107, 3.993, 18.996], [9.319, 10.067, 18.373], [6.102, 7.814, 24.443], [7.849, 1.272, 24.074], [4.351, 10.299, 22.687], [2.6, 3.932, 22.974], [9.593, 3.468, 20.919], [0.352, 5.974, 19.829], [2.562, 8.914, 20.77], [6.108, 6.366, 20.371], [6.099, 9.186, 22.971], [9.599, 9.188, 22.96], [6.039, 10.371, 19.316], [2.06, 4.791, 19.09], [6.655, 1.373, 14.445], [4.35, 6.518, 24.07], [2.593, 7.816, 24.441], [9.592, 2.568, 24.452], [7.845, 7.774, 22.481], [0.832, 8.048, 20.126], [0.871, 3.106, 18.707], [9.601, 5.379, 24.493], [4.349, 5.047, 22.68], [8.098, 3.425, 18.657], [9.6, 7.819, 24.431], [4.396, 2.536, 20.389], [4.346, 2.52, 22.49], [2.598, 9.185, 22.966], [5.715, 3.505, 16.789], [10.22, 5.149, 17.435], [9.529, 8.679, 20.774], [6.105, 8.983, 20.87], [7.634, 7.612, 20.424], [9.601, 0.124, 24.491], [6.1, 5.372, 24.494], [2.647, 6.758, 18.966], [2.413, 0.81, 17.153], [7.906, 2.263, 20.353], [2.595, 0.122, 24.494], [6.192, 3.644, 20.697], [7.849, 5.051, 22.678], [0.852, 7.773, 22.477], [6.097, 2.565, 24.445], [9.598, 3.936, 22.974], [8.627, 3.013, 15.694], [2.752, 8.268, 16.22], [0.874, 6.133, 12.18], [6.318, 4.877, 18.678], [2.531, 10.144, 15.299], [3.716, 2.712, 17.009], [5.263, 6.723, 17.709], [4.011, 1.464, 15.178], [4.576, 1.333, 18.688], [4.34, 7.579, 20.176], [1.318, 3.438, 12.031], [8.723, 0.723, 15.297], [2.943, 1.514, 11.597], [9.892, 1.179, 17.192], [5.84, 4.59, 13.722], [6.925, 2.484, 12.248], [2.478, 3.807, 20.865], [3.968, 5.723, 15.09], [6.467, 8.069, 14.937], [9.081, 2.96, 12.675], [7.494, 5.564, 16.437], [7.247, 7.676, 16.811]]}, "structure_after_r2SCAN": {"cell_angstrom": [10.5, 10.5, 30.0], "elements": "O Si O O O Si Si Si Si O O Si O O Si O O Si O O O Si O O O O O Si Si Si O O O O O Si O Si O Si O O O Si Si O O O Si Si O O Si O Si O O O O O O Si O O Si O O O O O O Si Hf O O Hf O Hf O Hf O O Hf O Hf O O O O O Hf Hf Hf O O Hf O O O Hf O Hf O Hf O O O O Hf Hf Hf Hf O Hf O O O Hf O O O O O Hf O Hf O O O O Hf O O O O Hf O O O O O Hf O O O Ho Gd Gd O O O Ho O Gd Ho O O Gd O O O O O Ho", "tags": "00010110100001111010110111100011010001011100000110011110100001100101011122221121112222111111222122112222111122111222211221212211111221112122221111111111111111111111", "positions_angstrom": [[9.705, 2.914, 5.58], [5.353, 4.503, 6.991], [2.316, 9.972, 6.105], [3.229, 4.808, 12.562], [0.91, 6.389, 7.921], [0.264, 7.34, 11.246], [5.435, 8.238, 13.712], [0.956, 6.766, 6.321], [9.211, 6.001, 18.797], [6.154, 0.969, 8.186], [7.594, 1.298, 6.018], [10.492, 2.656, 8.73], [0.578, 3.699, 7.635], [7.698, 8.783, 10.283], [1.845, 4.871, 11.727], [3.681, 9.019, 18.903], [2.279, 10.164, 10.501], [9.18, 1.547, 6.357], [5.403, 9.927, 10.193], [6.654, 5.392, 6.612], [9.342, 6.86, 10.598], [4.838, 0.705, 14.263], [1.204, 1.643, 9.108], [4.528, 9.558, 14.227], [8.037, 9.317, 16.729], [4.613, 1.402, 12.816], [6.13, 3.718, 10.916], [7.882, 5.614, 7.617], [3.874, 9.891, 6.641], [2.011, 6.292, 9.106], [4.558, 6.938, 13.252], [6.639, 6.268, 10.345], [5.508, 2.968, 6.474], [1.991, 4.458, 17.183], [10.183, 0.298, 6.007], [0.75, 9.684, 6.57], [4.953, 0.424, 5.939], [7.894, 7.244, 9.915], [9.308, 1.839, 7.955], [4.276, 5.393, 13.715], [0.114, 1.019, 11.775], [2.125, 4.985, 10.088], [0.666, 5.363, 5.498], [6.073, 1.426, 6.621], [3.725, 6.947, 6.804], [9.153, 5.271, 6.772], [5.13, 4.514, 8.612], [1.43, 7.449, 10.119], [10.181, 2.614, 11.716], [10.303, 4.247, 6.314], [4.221, 5.457, 6.346], [9.94, 3.112, 10.164], [1.697, 0.105, 9.153], [7.355, 0.56, 11.63], [6.326, 4.741, 9.755], [3.804, 10.355, 8.206], [10.225, 10.28, 14.228], [2.442, 7.147, 5.868], [4.506, 8.368, 6.566], [0.769, 9.697, 8.204], [0.193, 8.203, 6.104], [6.69, 9.693, 11.165], [6.24, 8.785, 12.433], [7.91, 7.113, 8.268], [4.909, 0.551, 9.155], [7.682, 5.893, 19.354], [7.689, 4.542, 8.838], [4.101, 1.7, 9.906], [3.37, 6.848, 8.4], [2.004, 10.45, 13.113], [0.125, 8.755, 12.042], [0.433, 10.208, 12.763], [0.112, 6.284, 24.203], [0.104, 2.282, 22.635], [0.112, 4.807, 22.819], [3.61, 1.03, 24.216], [8.973, 0.812, 20.315], [3.005, 6.276, 16.888], [1.862, 5.133, 24.635], [0.001, 2.01, 20.642], [9.368, 7.584, 18.467], [5.351, 0.954, 20.929], [5.36, 3.693, 23.109], [5.362, -0.118, 24.642], [0.109, 1.027, 24.215], [7.108, 10.06, 22.821], [6.76, 8.576, 18.914], [1.863, 1.056, 20.453], [6.965, 0.596, 18.929], [0.178, 9.559, 19.112], [6.455, 3.83, 15.646], [2.075, 10.228, 18.973], [7.111, 6.283, 24.206], [3.607, 7.531, 22.628], [0.11, 10.062, 22.814], [9.009, 2.985, 17.665], [1.859, 2.324, 24.59], [7.106, 2.283, 22.63], [3.454, 3.74, 19.121], [8.63, 9.864, 18.57], [5.363, 7.573, 24.583], [7.11, 1.032, 24.214], [3.611, 10.058, 22.827], [1.86, 3.692, 23.114], [8.878, 3.26, 21.066], [-0.159, 5.846, 20.017], [1.831, 8.652, 20.933], [5.382, 6.169, 20.446], [5.36, 8.945, 23.111], [8.859, 8.948, 23.1], [5.327, 10.132, 19.474], [1.477, 4.563, 19.137], [6.356, 1.192, 14.636], [3.611, 6.278, 24.21], [1.854, 7.576, 24.581], [8.853, 2.328, 24.592], [7.106, 7.533, 22.621], [0.07, 7.894, 20.347], [0.249, 2.88, 18.844], [8.861, 5.138, 24.633], [3.61, 4.807, 22.82], [7.449, 3.161, 18.802], [8.861, 7.578, 24.571], [3.7, 2.295, 20.531], [3.607, 2.279, 22.63], [1.859, 8.944, 23.106], [5.194, 3.285, 16.968], [9.673, 4.933, 17.706], [8.774, 8.526, 20.934], [5.385, 8.757, 21.017], [6.906, 7.388, 20.566], [8.862, -0.116, 24.631], [5.361, 5.132, 24.634], [2.185, 6.444, 18.95], [1.835, 0.522, 17.19], [7.219, 2.027, 20.508], [1.856, -0.119, 24.634], [5.492, 3.416, 20.833], [7.11, 4.81, 22.818], [0.113, 7.532, 22.617], [5.357, 2.324, 24.585], [8.858, 3.695, 23.114], [8.196, 2.826, 15.825], [2.345, 7.942, 16.183], [0.818, 6.06, 12.16], [5.703, 4.652, 18.843], [2.166, 9.882, 15.325], [3.168, 2.473, 17.105], [4.796, 6.478, 17.687], [3.707, 1.166, 15.323], [3.884, 1.087, 18.845], [3.615, 7.373, 20.346], [1.206, 3.345, 11.99], [8.434, 0.468, 15.413], [2.854, 1.452, 11.63], [9.258, 0.983, 17.436], [5.595, 4.386, 13.864], [6.775, 2.451, 12.441], [1.773, 3.591, 20.988], [3.598, 5.39, 15.17], [6.35, 7.836, 14.94], [8.974, 2.943, 12.668], [7.047, 5.294, 16.677], [6.773, 7.421, 16.926]]}, "notes_on_the_results": {"known_limit": "Where our DFT code holds a lanthanide's 4f shell in the core, it uses pslibrary's PAW files with an added f projector. That projector was set by agreement with VASP, so a repeat in VASP isn't wholly independent. "}, "run_times": ["melt and quench of 2 cells with the learned potential PET-MAD, 64 runs (164 atoms): 2,110 to 5,670 s each on 4 vCPUs (AMD EPYC, Intel Xeon).", "r²SCAN relaxation in VASP, 128 runs (164 atoms): 1,532 to 10,243 s each on 16 vCPUs (AMD EPYC, Intel Xeon).", "HSE06 single point in VASP, 4 runs (164 atoms): 1,679 to 2,540 s each on 16 vCPUs (AMD EPYC, Intel Xeon)."]}